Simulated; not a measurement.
{"formula": "KCl", "space_group": "Fm-3m", "property": "the optical frequencies, with the atoms that move in each", "method": {"name": "lattice dynamics at Γ, starting from the crystal as relaxed in vdW-DF3-opt2", "program": "VASP 6.6.1", "run_in": "vdW-DF3-opt2", "as_run": ["VASP calculated the vibrations at Γ from displacements in vdW-DF3-opt2, for the relaxed crystal."], "in_general": "The harmonic frequencies at the zone centre of the primitive cell are calculated in the ground state's own method and magnetic order, for a metal or an insulator. They leave out the longitudinal shift, anharmonicity and the rest of the zone, so they can't show that a crystal is stable. Against 15 or more crystals' measurements, r²SCAN's and HSE06's highest frequency was typically 2 or 3% off, more if soft. Our DFT code gives the force constants, or VASP the forces on displaced atoms, from which our own scripts take them. The scripts impose the crystal's symmetry and the acoustic sum rule, and find the modes."}, "notes": ["VASP calculated the vibrations at Γ from displacements in vdW-DF3-opt2, for the relaxed crystal."], "structure": {"cell": {"a": 6.223}, "sites": [["K", "4a", 0, 0, 0], ["Cl", "4b", 0.5, 0.5, 0.5]], "relaxed_in": "vdW-DF3-opt2", "starting_structure": "a measured one from the Crystallography Open Database"}, "values": {"lowest_optical_vibration_at_Γ_in_cm⁻¹": 152, "highest_vibration_at_Γ_without_the_longitudinal_shift_in_cm⁻¹": 152}, "notes_on_the_results": {"notes": ["Optical vibrations at Γ in cm⁻¹: 152 (×3). Its kinetic energy is 52% Cl and 48% K. In a polar crystal these are the transverse frequencies.", "Each element's frequency in cm⁻¹, if one of its atoms moved in every primitive cell, all in step, with the other atoms held, as a root mean square over sites and directions: K 105 and Cl 110. The root mean square of all the frequencies at Γ, with the three acoustic ones as zero, is 108 cm⁻¹."]}, "run_times": {"this_calculation": ["VASP, vdW-DF3-opt2 forces in one displaced cell for Γ phonons, 2 runs (2 atoms, 5×5×5 k-mesh): 18 s each on 16 vCPUs (AMD EPYC)."]}}